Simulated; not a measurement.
{"formula": "Sc5Zn2Bi", "space_group": "I4/mcm", "property": "electric field gradients and quadrupole couplings", "method": {"name": "r²SCAN", "program": "dft", "known_error": "In our tests on 74 crystals, 83 quadrupole couplings of various elements lay typically 10% from the measured ones, and within 25% four times in five, though small ones can be far off."}, "notes": ["The gradients are for atoms at rest. Vzz is the tensor's principal value of largest size. A coupling is the size of eQVzz/h, for the isotope's tabulated quadrupole moment Q (Stone, IAEA, INDC(NDS)-0833, 2021, and for Bi arXiv:2503.19488). A site's number counts its element's sites in the structure's order. The gradients are calculated with harder PAW data than usual, which can change the gradients at elements other than Bi by about a tenth.", "Spin–orbit coupling is left out, which can move the gradients at and beside Bi. In our tests it moved some heavy elements' by next to nothing, and Bi's in Bi₂Se₃ by over half."], "caution": "Some of these results are doubtful; see the notes after them.", "values": {"sites": {"Sc1": {"Vzz_1e21_V_per_m2": 4.94, "asymmetry": 0.0, "isotope": "45Sc", "quadrupole_coupling_size_MHz": 26.3, "highest_NQR_line_MHz": 5.63}, "Sc2": {"Vzz_1e21_V_per_m2": 1.27, "asymmetry": 0.91, "isotope": "45Sc", "quadrupole_coupling_size_MHz": 6.76, "highest_NQR_line_MHz": 1.32}, "Zn": {"Vzz_1e21_V_per_m2": -4.45, "asymmetry": 0.5, "isotope": "67Zn", "quadrupole_coupling_size_MHz": 13.1, "highest_NQR_line_MHz": 3.77}, "Bi": {"Vzz_1e21_V_per_m2": -12.9, "asymmetry": 0.0, "Vzz_axis": "along c (towards a neighbouring Sc)", "isotope": "209Bi", "quadrupole_coupling_size_MHz": 131, "highest_NQR_line_MHz": 21.9}}}, "structure": {"cell": {"a": 7.558, "c": 12.164}, "sites": [["Sc", "4c", 0, 0, 0], ["Sc", "16l", 0.1536, 0.6536, 0.1428], ["Zn", "8h", 0.3622, 0.8622, 0], ["Bi", "4a", 0, 0, 0.25]], "relaxed_in": "r²SCAN", "starting_structure": "a calculated one from the Alexandria database"}, "ground_state": {"method": "r²SCAN", "program": "dft", "energy_above_hull_meV_per_atom": 13, "magnetic_order": "none"}, "notes_on_the_results": {"notes": ["By Löwdin's projections, Bi's p orbital along the axis of Vzz holds 1.38 electrons, and the two across it 1.37 each on average. These counts move charge from anions to cations, so they compare only between sites with like neighbours, and to about 0.03 electron. In our tests an imbalance of under 0.2 electron followed the gradient poorly.", "At Sc1, Sc2 and Zn, a coarser mesh of k-points may change the gradient by up to a quarter, or by 0.04 × 10²¹ V/m² where it is small.", "Where the asymmetry is near 1, Vzz's sign and axis say little."]}, "run_times": {"this_property": ["r²SCAN single point with electric field gradients (16 atoms, 600 k-points, 800 eV cutoff): 30 s on 16 vCPUs (AMD EPYC).", "r²SCAN single point with electric field gradients (16 atoms, 245 k-points, 800 eV cutoff): 55 s on 4 vCPUs (AMD EPYC).", "r²SCAN single point (16 atoms, 245 k-points): 32 s on 4 vCPUs (AMD EPYC).", "Together these used 14 vCPU-minutes."]}}